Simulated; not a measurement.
{"material": "P6₃/mcm Hf₅Ge₃(10-10) on P2₁3 PtAl(110)", "family": "joints between two conductors", "design": {"substrate": "PtAl", "film": "Hf5Ge3", "fit": 1}, "method": "One abrupt interface between two stoichiometric slabs in vacuum, at 0 K, with the film strained to the substrate. Indices are on the axes of each space group's standard setting. Each crystal was relaxed beforehand in r²SCAN+rVV10 in VASP. The learned potential PET-MAD ranked its faces and endings, and with D3 chose the arrangement, and but for magnetic metals and some other magnets set the film's thinning and inner displacements and each slab's far face, which DFT holds as they are. r²SCAN+rVV10 in our DFT code (PAW, 480 eV, dipole correction) relaxed up to 6 Å on each side of the interface, and the same atoms of each slab alone, for up to three pairs of endings. The values are those of the pair with the highest work of separation less the cost of its two cuts, which is the potential's less what the bare slabs gain in DFT.", "check_against_measurements": {"summary": "The works were compared with published values for 30 pairs. The 6 pairs of solid elements, whose values rest on estimated surface energies, were 0.27 J/m² off (root mean square), but the 24 of a metal on a carbide, nitride or boride, mostly measured as liquid drops and then raised by 28% (the median by which the solid metals' calculated surface energies exceed their liquids' measured surface tensions), were 1.3 J/m² too high on average, and their differences hardly beat predicting none (1.15 against 1.26 J/m²). The work functions of 41 faces, nearly all of elements, were 0.31 eV off, and 0.11 eV too low on average. Works between other compounds, and the distance, are unchecked. About a fifth of the library was added after this comparison: most of its magnets, ordered alloys and semimetals, every crystal of over 24 atoms, and those with Pr, Nd or a noble gas.", "properties": {"work of separation": {"bar": "missed, with an error in a change of 1.18 J/m², against a bar of 0.45 and 1.44 for predicting no change", "least_change_taken_as_resolved": "1.45 J/m²"}, "contact potential": {"bar": "missed, with an error in a change of 0.41 eV, against a bar of 0.30 and 0.82 for predicting no change", "least_change_taken_as_resolved": "0.45 eV"}}}, "warnings": ["Nothing tests how far the two crystals would react in time, or whether this interface could be grown. Other faces, endings or oxygen contents can give very different values."], "caution": "Some of these results are doubtful; see the notes after them.", "substrate": {"formula": "PtAl", "space_group": "P2_13", "lattice_lengths_A": [4.869, 4.869, 4.869], "face": "(110)", "cells_in_the_ending": 1, "outer_planes_before_relaxing": "Pt, PtAl at 0.7 Å, Al at 1.3 Å, Al at 1.7 Å", "on_the_relaxed_bare_face": "each element's outermost atom lies at a depth of 0.0 Å for Pt and 0.4 Å for Al", "bare_work_function_eV": 4.91}, "film": {"formula": "Hf5Ge3", "space_group": "P6_3/mcm", "lattice_lengths_A": [7.929, 7.929, 5.502], "face": "(10-10)", "cells_in_the_ending": 1, "outer_planes_before_relaxing": "Hf₂, Hf₂ at 0.6 Å, Ge₂ at 0.9 Å, Ge₂ at 2.5 Å", "on_the_relaxed_bare_face": "each element's outermost atom lies at a depth of 0.0 Å for Hf and 0.2 Å for Ge", "note": "The lattice lengths are the unstrained crystal's, and the bare levels the strained film's.", "bare_work_function_eV": 3.75}, "fit": "3 cells of Hf₅Ge₃(10-10) on 4 of PtAl(110), with [1-213] along [001], in 134.1 Å² and 224 atoms; the film is strained by +2.2% and +0.3% in the plane and −0.5% along its normal", "values": {"work_of_separation_J_per_m2": 3.93, "shortest_distance_across_A": 2.41, "contact_potential_eV": -1.15}, "standard_errors": {"work_of_separation_J_per_m2": 0.01, "contact_potential_eV": 0.03, "shortest_distance_across_A": 0.04}, "definitions": {"work_of_separation_J_per_m2": "The energy to part the interface into two relaxed slabs, with the film still strained.", "shortest_distance_across_A": "The shortest distance between an atom of the substrate and one of the film.", "contact_potential_eV": "The film's work function less the substrate's, on the bare faces that join.", "standard_errors": "Rough allowances for tied endings, a field in a slab, charge in r²SCAN's bands or a semimetal's gap on the k-mesh. They aren't statistical, and leave out the method's own error."}, "search": ["the learned potential PET-MAD, with D3's dispersion, relaxed 126 placings of 9 pairs of endings, and has a work of separation of 4.08 J/m² for this one", "PtAl ends, before relaxing and in one cell of its face, in Pt, PtAl at 0.7 Å, Al at 1.3 Å, Al at 1.7 Å", "Hf₅Ge₃ ends, before relaxing and in one cell of its face, in Hf₂, Hf₂ at 0.6 Å, Ge₂ at 0.9 Å, Ge₂ at 2.5 Å"], "other_endings": ["in the same DFT with PtAl ending in PtAl, Pt at 0.7 Å, Pt at 1.1 Å, PtAl at 1.7 Å, which ranks 0.09 J/m² behind: contact potential −1.10 eV and work of separation 3.95 J/m², with a bare work function of 4.85 eV for PtAl and Ge–Pt nearest across (its joined cell's furthest atom, of Pt, moved 1.02 Å)", "in the same DFT with PtAl ending in Al, PtAl at 0.6 Å, Pt at 1.3 Å, Pt at 1.7 Å, which ranks 0.28 J/m² behind: contact potential −0.97 eV and work of separation 3.55 J/m², with a bare work function of 4.73 eV for PtAl and Ge–Al nearest across (its joined cell's furthest atom, of Al, moved 2.78 Å; less sure, for a rearranged joined cell)", "another pair of endings ties with the first, in this ranking or in the potential's alone, so its values could have come first"], "bonding": "shortest distance across 2.41 Å (Ge–Pt, the film's atom first); contacts within 1.17 times their covalent radii and 0.7 Å of both atoms' shortest: Ge–Pt 3.7 per nm² at 2.41–2.55 Å, Hf–Pt 14.2 per nm² at 2.55–3.25 Å, Hf–Al 11.9 per nm² at 2.73–3.34 Å", "structure": {"cell_A": [[9.738, 0.0, 0.0], [0.0, 13.772, 0.0], [0.0, 0.0, 40.32]], "symbols": "Pt Pt Al Al Al Pt Al Pt Pt Pt Al Al Al Pt Al Pt Pt Pt Al Al Al Pt Al Pt Pt Pt Al Al Al Pt Al Pt Pt Pt Al Al Al Pt Al Pt Pt Pt Al Al Al Pt Al Pt Pt Pt Al Al Al Pt Al Pt Pt Pt Al Al Al Pt Al Pt Pt Pt Al Al Al Pt Al Pt Pt Pt Al Al Al Pt Al Pt Pt Pt Al Al Al Pt Al Pt Pt Pt Al Al Al Pt Al Pt Pt Pt Al Al Al Pt Al Pt Pt Pt Al Al Al Pt Al Pt Pt Pt Al Al Al Pt Al Pt Pt Pt Al Al Al Pt Al Pt Hf Hf Ge Ge Hf Hf Hf Hf Ge Ge Ge Ge Hf Hf Hf Hf Hf Hf Ge Ge Hf Hf Hf Hf Ge Ge Ge Ge Hf Hf Hf Hf Hf Hf Ge Ge Hf Hf Hf Hf Ge Ge Ge Ge Hf Hf Hf Hf Hf Hf Ge Ge Hf Hf Hf Hf Ge Ge Ge Ge Hf Hf Hf Hf Hf Hf Ge Ge Hf Hf Hf Hf Ge Ge Ge Ge Hf Hf Hf Hf Hf Hf Ge Ge Hf Hf Hf Hf Ge Ge Ge Ge Hf Hf Hf Hf", "substrate_atoms": 128, "positions_from_the_learned_potential_A": [[2.03, 5.03, 6.97], [2.91, 2.41, 7.52], [4.45, 4.48, 7.4], [0.44, 1.68, 7.97], [2.92, 0.04, 8.31], [0.43, 6.26, 9.04], [1.98, 4.08, 9.2], [4.44, 3.44, 9.83], [1.95, 1.7, 10.19], [2.9, 5.83, 10.8], [4.39, 1.06, 10.81], [0.47, 5.19, 11.48], [2.9, 3.44, 11.9], [0.46, 2.79, 12.55], [1.98, 0.65, 12.55], [4.41, 0.0, 13.2], [1.97, 5.16, 13.61], [2.9, 2.38, 14.27], [4.41, 4.52, 14.27], [0.45, 1.7, 14.89], [2.9, 13.74, 15.34], [0.49, 6.25, 15.94], [2.0, 4.13, 15.98], [4.39, 3.45, 16.65], [1.94, 1.75, 16.96], [3.06, 5.88, 17.74], [4.35, 1.05, 17.62], [0.48, 5.13, 18.24], [2.97, 3.32, 18.82], [0.32, 2.84, 19.31], [1.78, 0.64, 19.17], [4.18, 0.14, 20.03], [2.03, 11.92, 6.97], [2.91, 9.3, 7.52], [4.45, 11.36, 7.4], [0.44, 8.57, 7.97], [2.92, 6.93, 8.31], [0.43, 13.14, 9.04], [1.98, 10.96, 9.2], [4.44, 10.33, 9.83], [1.95, 8.58, 10.19], [2.9, 12.71, 10.8], [4.39, 7.95, 10.81], [0.47, 12.07, 11.48], [2.9, 10.33, 11.9], [0.46, 9.67, 12.55], [1.98, 7.53, 12.55], [4.41, 6.89, 13.2], [1.97, 12.05, 13.61], [2.9, 9.26, 14.27], [4.41, 11.4, 14.27], [0.49, 8.63, 14.92], [2.92, 6.9, 15.36], [0.45, 13.09, 16.05], [1.98, 10.99, 16.03], [4.4, 10.36, 16.72], [2.02, 8.66, 17.09], [2.87, 12.65, 17.8], [4.44, 8.04, 17.86], [0.4, 11.97, 18.54], [2.94, 10.42, 18.99], [0.52, 9.76, 19.84], [2.08, 7.64, 19.39], [2.03, 5.14, 20.23], [6.9, 5.03, 6.97], [7.78, 2.41, 7.52], [9.32, 4.48, 7.4], [5.31, 1.68, 7.97], [7.79, 0.04, 8.31], [5.29, 6.26, 9.04], [6.84, 4.08, 9.2], [9.31, 3.44, 9.83], [6.82, 1.7, 10.19], [7.76, 5.83, 10.8], [9.26, 1.06, 10.81], [5.34, 5.19, 11.48], [7.76, 3.44, 11.9], [5.33, 2.79, 12.55], [6.85, 0.65, 12.55], [9.28, 0.0, 13.2], [6.84, 5.16, 13.61], [7.77, 2.38, 14.27], [9.28, 4.52, 14.27], [5.31, 1.7, 14.89], [7.77, 13.71, 15.33], [5.33, 6.22, 16.02], [6.8, 4.09, 15.97], [9.26, 3.44, 16.56], [6.83, 1.69, 16.9], [7.79, 5.81, 17.62], [9.18, 1.08, 17.62], [5.35, 5.1, 18.57], [7.75, 3.54, 18.7], [5.53, 2.67, 19.28], [6.75, 0.52, 19.23], [9.14, 0.17, 20.04], [6.9, 11.92, 6.97], [7.78, 9.3, 7.52], [9.32, 11.36, 7.4], [5.31, 8.57, 7.97], [7.79, 6.93, 8.31], [5.29, 13.14, 9.04], [6.84, 10.96, 9.2], [9.31, 10.33, 9.83], [6.82, 8.58, 10.19], [7.76, 12.71, 10.8], [9.26, 7.95, 10.81], [5.34, 12.07, 11.48], [7.76, 10.33, 11.9], [5.33, 9.67, 12.55], [6.85, 7.53, 12.55], [9.28, 6.89, 13.2], [6.84, 12.05, 13.61], [7.77, 9.26, 14.27], [9.28, 11.4, 14.27], [5.31, 8.62, 14.94], [7.75, 6.9, 15.29], [5.32, 13.06, 16.05], [6.83, 10.96, 16.02], [9.29, 10.33, 16.66], [6.81, 8.58, 17.03], [7.75, 12.57, 17.8], [9.32, 7.99, 17.62], [5.36, 11.93, 18.63], [7.8, 10.11, 18.79], [5.47, 9.61, 19.85], [6.72, 7.26, 19.26], [9.36, 6.88, 19.84], [0.69, 9.55, 33.26], [5.29, 9.75, 33.26], [6.19, 12.55, 33.35], [9.53, 6.76, 33.35], [7.87, 11.36, 31.67], [7.84, 7.93, 31.66], [2.99, 9.65, 31.05], [4.61, 11.94, 31.05], [5.78, 9.4, 30.66], [0.19, 9.9, 30.66], [6.7, 12.19, 29.16], [9.02, 7.1, 29.16], [6.23, 7.35, 28.77], [7.86, 9.65, 28.77], [4.62, 10.23, 28.21], [1.36, 9.07, 28.21], [7.07, 11.94, 26.49], [8.64, 7.35, 26.49], [9.39, 10.28, 26.49], [6.33, 9.02, 26.49], [1.36, 9.09, 24.77], [4.61, 10.24, 24.79], [6.22, 7.36, 24.19], [7.83, 9.68, 24.18], [8.96, 7.07, 23.85], [6.7, 12.18, 23.79], [0.19, 10.0, 22.35], [5.64, 9.34, 22.38], [9.4, 5.0, 21.83], [1.28, 7.35, 22.06], [7.88, 8.19, 21.53], [7.92, 11.59, 21.22], [3.94, 0.37, 33.26], [8.53, 0.57, 33.26], [9.44, 3.37, 33.35], [3.04, 11.35, 33.35], [1.38, 2.18, 31.67], [1.35, 12.52, 31.66], [6.23, 0.47, 31.05], [7.86, 2.76, 31.05], [9.03, 0.21, 30.66], [3.44, 0.72, 30.66], [0.2, 3.01, 29.16], [2.53, 11.69, 29.16], [9.48, 11.94, 28.77], [1.37, 0.46, 28.77], [7.86, 1.05, 28.21], [4.6, 13.66, 28.21], [0.58, 2.76, 26.49], [2.15, 11.94, 26.49], [2.9, 1.09, 26.49], [9.58, 13.61, 26.49], [4.66, 13.65, 24.8], [7.83, 1.06, 24.8], [9.51, 11.95, 24.21], [1.4, 0.45, 24.24], [2.59, 11.68, 23.8], [0.12, 3.04, 23.84], [3.49, 0.69, 22.41], [9.09, 0.25, 22.49], [2.94, 9.59, 21.8], [4.68, 11.86, 21.78], [1.53, 12.44, 21.32], [1.41, 2.21, 21.59], [7.19, 4.96, 33.26], [2.04, 5.16, 33.26], [2.94, 7.96, 33.35], [6.28, 2.16, 33.35], [4.62, 6.77, 31.67], [4.6, 3.34, 31.66], [9.48, 5.06, 31.05], [1.36, 7.35, 31.05], [2.54, 4.8, 30.66], [6.69, 5.31, 30.66], [3.45, 7.6, 29.16], [5.77, 2.51, 29.16], [2.99, 2.76, 28.77], [4.61, 5.05, 28.77], [1.37, 5.64, 28.21], [7.85, 4.48, 28.21], [3.83, 7.35, 26.49], [5.4, 2.76, 26.49], [6.14, 5.69, 26.49], [3.08, 4.43, 26.49], [7.78, 4.51, 24.72], [1.26, 5.67, 24.91], [3.0, 2.75, 24.25], [4.6, 5.08, 24.22], [5.82, 2.56, 23.8], [3.45, 7.62, 23.79], [6.61, 5.34, 22.21], [2.42, 4.83, 22.6], [6.25, 0.48, 21.99], [7.85, 2.7, 21.66], [4.52, 3.47, 21.49], [4.46, 6.82, 21.17]], "relaxed_positions_A": [[2.03, 5.03, 6.97], [2.91, 2.41, 7.52], [4.45, 4.48, 7.4], [0.44, 1.68, 7.97], [2.92, 0.04, 8.31], [0.43, 6.26, 9.04], [1.98, 4.08, 9.2], [4.44, 3.44, 9.83], [1.95, 1.7, 10.19], [2.9, 5.83, 10.8], [4.39, 1.06, 10.81], [0.47, 5.19, 11.48], [2.9, 3.44, 11.9], [0.46, 2.79, 12.55], [1.98, 0.65, 12.55], [4.41, 0.0, 13.2], [1.97, 5.16, 13.61], [2.9, 2.38, 14.27], [4.41, 4.52, 14.27], [0.44, 1.7, 14.89], [2.89, 13.74, 15.36], [0.48, 6.25, 15.94], [2.0, 4.14, 15.99], [4.4, 3.44, 16.63], [1.94, 1.77, 16.97], [3.04, 5.89, 17.72], [4.36, 1.05, 17.63], [0.5, 5.13, 18.25], [2.97, 3.32, 18.84], [0.33, 2.86, 19.31], [1.75, 0.63, 19.17], [4.15, 0.14, 20.06], [2.03, 11.92, 6.97], [2.91, 9.3, 7.52], [4.45, 11.36, 7.4], [0.44, 8.57, 7.97], [2.92, 6.93, 8.31], [0.43, 13.14, 9.04], [1.98, 10.96, 9.2], [4.44, 10.33, 9.83], [1.95, 8.58, 10.19], [2.9, 12.71, 10.8], [4.39, 7.95, 10.81], [0.47, 12.07, 11.48], [2.9, 10.33, 11.9], [0.46, 9.67, 12.55], [1.98, 7.53, 12.55], [4.41, 6.89, 13.2], [1.97, 12.05, 13.61], [2.9, 9.26, 14.27], [4.41, 11.4, 14.27], [0.48, 8.62, 14.92], [2.92, 6.91, 15.36], [0.45, 13.1, 16.05], [1.99, 10.99, 16.03], [4.4, 10.36, 16.71], [2.03, 8.67, 17.1], [2.87, 12.65, 17.81], [4.44, 8.05, 17.87], [0.4, 11.97, 18.53], [2.95, 10.44, 19.05], [0.49, 9.77, 19.84], [2.08, 7.65, 19.4], [2.09, 5.19, 20.24], [6.9, 5.03, 6.97], [7.78, 2.41, 7.52], [9.32, 4.48, 7.4], [5.31, 1.68, 7.97], [7.79, 0.04, 8.31], [5.29, 6.26, 9.04], [6.84, 4.08, 9.2], [9.31, 3.44, 9.83], [6.82, 1.7, 10.19], [7.76, 5.83, 10.8], [9.26, 1.06, 10.81], [5.34, 5.19, 11.48], [7.76, 3.44, 11.9], [5.33, 2.79, 12.55], [6.85, 0.65, 12.55], [9.28, 0.0, 13.2], [6.84, 5.16, 13.61], [7.77, 2.38, 14.27], [9.28, 4.52, 14.27], [5.3, 1.69, 14.89], [7.76, 13.72, 15.35], [5.34, 6.24, 16.0], [6.81, 4.09, 15.96], [9.26, 3.43, 16.56], [6.83, 1.71, 16.92], [7.79, 5.81, 17.62], [9.18, 1.08, 17.64], [5.33, 5.09, 18.52], [7.74, 3.54, 18.73], [5.51, 2.67, 19.29], [6.73, 0.52, 19.21], [9.09, 0.12, 20.04], [6.9, 11.92, 6.97], [7.78, 9.3, 7.52], [9.32, 11.36, 7.4], [5.31, 8.57, 7.97], [7.79, 6.93, 8.31], [5.29, 13.14, 9.04], [6.84, 10.96, 9.2], [9.31, 10.33, 9.83], [6.82, 8.58, 10.19], [7.76, 12.71, 10.8], [9.26, 7.95, 10.81], [5.34, 12.07, 11.48], [7.76, 10.33, 11.9], [5.33, 9.67, 12.55], [6.85, 7.53, 12.55], [9.28, 6.89, 13.2], [6.84, 12.05, 13.61], [7.77, 9.26, 14.27], [9.28, 11.4, 14.27], [5.3, 8.62, 14.94], [7.75, 6.9, 15.3], [5.31, 13.07, 16.05], [6.83, 10.95, 16.01], [9.3, 10.33, 16.65], [6.81, 8.57, 17.04], [7.74, 12.56, 17.78], [9.34, 8.0, 17.63], [5.35, 11.93, 18.61], [7.79, 10.13, 18.79], [5.51, 9.64, 19.89], [6.7, 7.25, 19.26], [9.34, 6.87, 19.85], [0.69, 9.54, 33.27], [5.28, 9.73, 33.27], [6.18, 12.53, 33.36], [9.52, 6.74, 33.36], [7.86, 11.34, 31.68], [7.83, 7.92, 31.68], [2.98, 9.63, 31.06], [4.6, 11.93, 31.06], [5.78, 9.38, 30.67], [0.19, 9.89, 30.67], [6.69, 12.18, 29.18], [9.01, 7.08, 29.18], [6.23, 7.33, 28.78], [7.85, 9.63, 28.78], [4.61, 10.21, 28.22], [1.35, 9.05, 28.22], [7.07, 11.92, 26.5], [8.64, 7.34, 26.5], [9.38, 10.26, 26.5], [6.32, 9.01, 26.5], [1.35, 9.05, 24.77], [4.58, 10.22, 24.81], [6.22, 7.33, 24.21], [7.83, 9.66, 24.19], [8.95, 7.03, 23.86], [6.68, 12.14, 23.78], [0.18, 9.98, 22.35], [5.63, 9.33, 22.42], [9.43, 4.97, 21.8], [1.25, 7.33, 22.06], [7.86, 8.15, 21.56], [7.96, 11.59, 21.23], [3.93, 0.36, 33.27], [8.52, 0.55, 33.27], [9.43, 3.35, 33.36], [3.03, 11.33, 33.36], [1.37, 2.16, 31.68], [1.34, 12.51, 31.68], [6.22, 0.45, 31.06], [7.85, 2.74, 31.06], [9.02, 0.2, 30.67], [3.43, 0.71, 30.67], [0.2, 3.0, 29.18], [2.52, 11.67, 29.18], [9.47, 11.92, 28.78], [1.36, 0.45, 28.78], [7.86, 1.03, 28.22], [4.6, 13.64, 28.22], [0.57, 2.74, 26.5], [2.15, 11.93, 26.5], [2.89, 1.08, 26.5], [9.57, 13.6, 26.5], [4.67, 13.63, 24.81], [7.83, 1.04, 24.81], [9.49, 11.94, 24.21], [1.41, 0.43, 24.25], [2.58, 11.68, 23.79], [0.14, 3.02, 23.84], [3.49, 0.68, 22.44], [9.11, 0.26, 22.48], [2.93, 9.57, 21.81], [4.68, 11.84, 21.72], [1.54, 12.44, 21.31], [1.39, 2.16, 21.6], [7.18, 4.95, 33.27], [2.03, 5.14, 33.27], [2.94, 7.94, 33.36], [6.27, 2.15, 33.36], [4.61, 6.75, 31.68], [4.59, 3.33, 31.68], [9.47, 5.04, 31.06], [1.36, 7.34, 31.06], [2.53, 4.79, 30.67], [6.68, 5.3, 30.67], [3.44, 7.59, 29.18], [5.77, 2.49, 29.18], [2.98, 2.74, 28.78], [4.6, 5.04, 28.78], [1.36, 5.62, 28.22], [7.84, 4.46, 28.22], [3.82, 7.33, 26.5], [5.39, 2.75, 26.5], [6.13, 5.67, 26.5], [3.08, 4.42, 26.5], [7.81, 4.46, 24.76], [1.28, 5.68, 24.9], [3.0, 2.73, 24.26], [4.6, 5.06, 24.23], [5.81, 2.53, 23.81], [3.45, 7.59, 23.8], [6.62, 5.33, 22.2], [2.43, 4.8, 22.6], [6.26, 0.46, 21.98], [7.84, 2.71, 21.67], [4.52, 3.42, 21.51], [4.45, 6.82, 21.21]], "largest_force_eV_per_A": 0.051}, "notes_on_the_results": {"warnings": ["The joined cell has rearranged, moving an atom of Pt in PtAl by 2.9 Å, and another search could end elsewhere."]}, "run_times": ["structure search with the learned potential PET-MAD and D3 (224 atoms): 1,125 s on 16 vCPUs (AMD EPYC).", "r²SCAN+rVV10 relaxation of a slab in our DFT code, 7 runs (96 to 224 atoms): 127 to 1,870 s each on 16 vCPUs (AMD EPYC).", "r²SCAN+rVV10 single point of a slab in our DFT code, 3 runs (224 atoms): 362 to 608 s each on 60 vCPUs (Intel Xeon).", "r²SCAN+rVV10 single point of a slab in our DFT code, 4 runs (96 to 128 atoms): 106 to 172 s each on 16 vCPUs (AMD EPYC)."]}